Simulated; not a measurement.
{"formula": "ZrAu3Zn6", "space_group": "P2_1/m", "property": "Mössbauer parameters", "of": {"nucleus": "197Au"}, "method": {"name": "r²SCAN", "program": "dft", "known_error": "Those of linear gold(I) were 11 to 38% too small, and those of square-planar gold(III) up to 1.9 mm/s off, most of all where the measured one is near zero."}, "notes": ["Spin–orbit coupling is left out, which can move the gradients at and beside Au. In our tests it moved some heavy elements' by next to nothing, and Bi's in Bi₂Se₃ by over half.", "Where the asymmetry is near 1, the signs and Vzz's axis say little.", "The line was fitted to shifts from −1.47 to +2.45 mm/s, so one outside that range may be further off."], "values": {"sites": {"Au1": {"isomer_shift_mm_per_s": null, "quadrupole_splitting_mm_per_s": -2.16, "Vzz_1e21_V_per_m2": -20.0, "asymmetry": 0.36, "Vzz_axis": "towards a neighbouring Zn"}, "Au2": {"isomer_shift_mm_per_s": null, "quadrupole_splitting_mm_per_s": 2.21, "Vzz_1e21_V_per_m2": 19.1, "asymmetry": 0.77, "Vzz_axis": "along b"}, "Au3": {"isomer_shift_mm_per_s": null, "quadrupole_splitting_mm_per_s": 1.61, "Vzz_1e21_V_per_m2": 13.4, "asymmetry": 0.91, "Vzz_axis": "along b"}}}, "structure": {"cell": {"a": 8.7, "b": 3.39, "c": 11.663, "beta": 104.7}, "sites": [["Zr", "2e", 0.0263, 0.25, 0.2567], ["Au", "2e", 0.318, 0.25, 0.4328], ["Au", "2e", 0.6432, 0.25, 0.178], ["Au", "2e", 0.8772, 0.25, 0.9167], ["Zn", "2e", 0.1907, 0.25, 0.6559], ["Zn", "2e", 0.1876, 0.25, 0.9173], ["Zn", "2e", 0.3415, 0.25, 0.212], ["Zn", "2e", 0.5787, 0.25, 0.9403], ["Zn", "2e", 0.59, 0.25, 0.3893], ["Zn", "2e", 0.9001, 0.25, 0.5288]], "relaxed_in": "r²SCAN", "starting_structure": "a calculated one from the Alexandria database"}, "ground_state": {"method": "r²SCAN", "program": "dft", "energy_above_hull_meV_per_atom": 63, "magnetic_order": "none"}, "notes_on_the_results": {"notes": ["The parameters are for atoms at rest. Velocities are for the γ ray of 77.3 keV. The splitting has the sign of eQVzz, for the ground level's tabulated quadrupole moment Q of +547 mb (Stone, IAEA, INDC(NDS)-0833, 2021). A site's number counts its element's sites in the structure's order.", "At Au1 the isomer shift comes out as +4.16 mm/s.", "At Au2 the isomer shift comes out as +3.29 mm/s.", "At Au3 the isomer shift comes out as +3.58 mm/s.", "By Löwdin's projections in the DFT code, Au1's d orbitals hold 9.73 electrons, and dxy + dx²−y² − (dxz + dyz)/2 − dz² is +0.01, with z along the axis of Vzz; Au2's d orbitals hold 9.75 electrons, and dxy + dx²−y² − (dxz + dyz)/2 − dz² is −0.04, with z along the axis of Vzz; Au3's d orbitals hold 9.70 electrons, and dxy + dx²−y² − (dxz + dyz)/2 − dz² is −0.01, with z along the axis of Vzz. These counts move charge from anions to cations, so they compare only between sites with like neighbours, and to about 0.03 electron. A positive imbalance makes Vzz more positive, but uneven p orbitals, which aren't counted, often outweigh it.", "The isomer shift is against a source in Pt, from the density at the nucleus by a straight line that is fitted to the measured shifts of 12 sites. It misses those by nearly a fifth of their range, so the shift isn't given as a value."]}, "run_times": {"this_property": ["r²SCAN single point with electric field gradients (20 atoms, 560 k-points): 62 s on 16 vCPUs (Intel Xeon).", "r²SCAN single point with electric field gradients on a coarser k-mesh as a check (20 atoms, 264 k-points): 3.5 min on 4 vCPUs (Intel Xeon).", "r²SCAN single point (20 atoms, 264 k-points): 47 s on 16 vCPUs (Intel Xeon).", "Together these used 43 vCPU-minutes."]}}